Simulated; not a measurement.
{"formula": "V4Mo2Ge3C3", "space_group": "C2/c", "property": "relaxed structure and formation energy", "method": {"name": "r²SCAN", "program": "dft", "known_error": "On alloys and other crystals with few anions or none in our tests, it missed measured formation enthalpies by 0.05 eV per atom and volumes by 1.5% on average. Its competing phases and elements may have used any of our builds. Put on one zero, their energies agreed within 0.13 meV per atom in nine of ten, but about one magnetic run in fifty ended in another state."}, "notes": ["A learned potential took the relaxation's first steps, and DFT finished it. No distortion of lower symmetry was looked for, except any that an order of spins or orbitals brings, so the crystal may be unstable against one.", "The hull is built from a list of measured and predicted phases of these elements, in the same method. Most of those were relaxed by a learned potential and then loosely by DFT, which in a few left the potential's cell as it was.", "In our tests the cohesive energies of 22 transition metals missed by 0.4 eV per atom on average, and a compound carries its elements' errors in proportion.", "The states at the Fermi level are averaged over about 0.1 eV.", "A label such as V1 counts that element's sites, in the structure's order.", "The formation energy is relative to bcc V, bcc Mo, diamond Ge and graphite.", "Our list of phases has no other structure of this formula, so none was compared."], "values": {"formation_energy_eV_per_atom": -0.384, "energy_above_hull_meV_per_atom": 64, "cohesive_energy_eV_per_atom": 5.75, "band_gap_eV": 0.0, "states_at_fermi_level_per_eV_per_atom": 0.66, "unenhanced_sommerfeld_coefficient_mJ_per_K2_per_mol_of_atoms": 1.57, "density_g_per_cm3": 7.35, "volume_Å3_per_atom": 12.23, "magnetic_order": "none", "dimensions_of_bonding": 3, "is_polar": false, "nearest_neighbours_Å": {"V–C": 2.03, "Mo–C": 2.11, "V–Ge": 2.6}, "neighbours": {"V1 and V2": "3 C at 2.03 to 2.06 Å, 3 Ge at 2.60 to 2.61 Å, 5 V at 2.78 to 3.08 Å and 4 Mo at 2.80 to 3.08 Å", "Mo": "3 C (1 at 2.11, 1 at 2.13 and 1 at 2.14 Å), 3 Ge (1 at 2.64 and 2 at 2.65 Å), 8 V (2 at 2.80, 2 at 3.03 and 4 at 3.08 Å) and 1 Mo at 2.82 Å", "Ge1 and Ge2": "4 V at 2.60 to 2.61 Å, 2 Mo at 2.64 to 2.65 Å and 4 Ge at 2.99 to 3.00 Å", "C1 and C2": "4 V at 2.03 to 2.06 Å and 2 Mo at 2.11 to 2.14 Å [CV₄Mo₂ octahedron, angles 83 to 98°]"}, "lowest_mixture_of_other_formulas": [{"formula": "V6C5", "space_group": "P3_112", "share_of_atoms": 0.55, "formation_energy_eV_per_atom": -0.662, "structure_is_from": "the Materials Project"}, {"formula": "MoGe2", "space_group": "Pnma", "share_of_atoms": 0.33, "formation_energy_eV_per_atom": -0.144, "structure_is_from": "the Materials Project"}, {"formula": "V3Mo3Ge2", "space_group": "R32", "share_of_atoms": 0.073, "formation_energy_eV_per_atom": -0.36, "structure_is_by_analogy": true}, {"formula": "VMo5Ge2", "space_group": "P-4m2", "share_of_atoms": 0.047, "formation_energy_eV_per_atom": -0.232, "structure_is_by_analogy": true}], "energy_above_that_mixture_meV_per_atom": 64}, "structure": {"cell": {"a": 9.183, "b": 5.306, "c": 12.435, "beta": 104.22}, "sites": [["V", "8f", 0.1127, 0.0865, 0.0882], ["V", "8f", 0.2221, 0.0818, 0.4118], ["Mo", "8f", 0.0506, 0.4183, 0.9074], ["Ge", "4e", 0, 0.9309, 0.25], ["Ge", "8f", 0.1744, 0.4091, 0.2507], ["C", "4c", 0.25, 0.25, 0], ["C", "8f", 0.0871, 0.2388, 0.5]], "relaxed_in": "r²SCAN", "before_relaxation": {"source": "a calculated one from the Open Quantum Materials Database", "space_group": "C2/c", "cell": {"a": 9.179, "b": 5.297, "c": 12.625, "beta": 104.01}, "sites": [["V", "8f", 0.1123, 0.0863, 0.0873], ["V", "8f", 0.2223, 0.082, 0.4127], ["Mo", "8f", 0.0512, 0.4179, 0.9082], ["Ge", "4e", 0, 0.9323, 0.25], ["Ge", "8f", 0.1745, 0.4099, 0.2507], ["C", "4c", 0.25, 0.25, 0], ["C", "8f", 0.0867, 0.2401, 0.5]]}}, "notes_on_the_results": {"notes": ["Through its 3 C, each V shares edges with 2 V and 1 Mo, and corners with 5 V (V–C–V 95 to 180°) and 4 Mo. Through its 3 C, Mo shares edges with 2 V and 1 Mo, and corners with 8 V and 1 Mo (Mo–C–Mo 180°). That count leaves out Ge.", "No lower state came from starting with parallel or opposed spins."]}, "run_times": {"relaxation_and_ground_state": ["The learned potential PET-OMat, first guess at the structure, which DFT may not use (24 atoms): 8 s on 4 vCPUs (AMD EPYC).", "r²SCAN single point (24 atoms, 36 k-points, spin-polarised): 48 s on 4 vCPUs (Intel Xeon).", "r²SCAN single point, 13 runs: from 5 s (24 atoms, 120 k-points, light settings) to 61 s (24 atoms, 120 k-points, spin-polarised, light settings) on 16 vCPUs, summing to 7.8 min.", "r²SCAN relaxation (24 atoms, 144 k-points, 5 steps): 12 s on 16 vCPUs (AMD EPYC).", "r²SCAN single point with band energies (24 atoms, 180 k-points, bands at 234 k-points): 23 s on 16 vCPUs (AMD EPYC).", "Together these used 2.3 vCPU-hours."]}}